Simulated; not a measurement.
{"formula": "Hf8CN4", "space_group": "R-3m", "property": "optical response and colour of a metal", "method": {"name": "r²SCAN", "program": "dft", "known_error": "In our tests on 21 metals, its reflectance near 633 nm missed the measured one by 4 percentage points in the median, but by 19 to 28 in copper, TiN and AuAl₂, and in an earlier test by 38 in VN."}, "notes": ["The spectrum is that of independent particles, without local fields or spin–orbit coupling. The free electrons' damping isn't calculated, but taken as 0.1 eV. The transitions between bands are smeared by 0.1 eV, and their lifetimes, which would smooth peaks and dips, are left out.", "A reflectance is a flat surface's at normal incidence, and the colour is that of its mirror reflection in daylight. They and ε are means over polarisations. The film is free-standing and has that mean ε, and the sunlight is AM1.5G. The sphere is far smaller than the wavelength, and a value for a range is a mean over photon energy.", "The lowest plasmon is taken as the first energy at which ε₁ rises through zero with an ε₂ under 2, or under 5 if that zero is sharp. The strongest peak of energy loss can lie far higher. Over 8 eV ε₁ often grazes zero, so the plasmon can be many eV wide, and another zero could have counted. Its energy hasn't been tested against measurement."], "values": {"unscreened_plasma_energy_of_free_electrons_eV": 3.5, "least_unscreened_plasma_energy_over_polarisations_eV": 3.25, "polarisation_of_plasmon_and_onset": "across c", "lowest_plasmon_eV": 18.79, "interband_onset_eV": null, "reflectance_percent": {"450 nm": 50, "550 nm": 52, "633 nm": 53, "650 nm": 53}, "permittivity_at_633_nm": {"ε1": 1.6, "ε2": 20}, "interband_ε2": {"0.5 eV": 33, "0.75 eV": 27, "1 eV": 32, "1.25 eV": 30, "1.5 eV": 23, "2 eV": 19, "3 eV": 11, "5 eV": 5.4}, "colour_CIELAB": {"L*": 77, "a*": 2, "b*": 2, "C*": 3}, "sunlight_absorbed_by_an_opaque_piece_percent": 46, "daylight_through_a_10_nm_film_percent": 25, "width_of_hyperbolic_range_eV": 0.0, "absorption_of_a_small_sphere_in_water_um2_per_um3": {"400 to 700 nm": 17, "700 to 1350 nm": 5.3}, "mean_interband_ε2_from_800_to_2500_nm": 29}, "structure": {"cell": {"a": 6.413, "c": 15.784}, "sites": [["Hf", "6c", 0, 0, 0.2458], ["Hf", "18h", 0.1652, 0.8348, 0.0851], ["C", "3a", 0, 0, 0], ["N", "3b", 0, 0, 0.5], ["N", "9d", 0.5, 0, 0.5]], "relaxed_in": "r²SCAN", "starting_structure": "a calculated one from the Alexandria database"}, "ground_state": {"method": "r²SCAN", "program": "dft", "energy_above_hull_meV_per_atom": 59, "magnetic_order": "none"}, "notes_on_the_results": {"notes": ["The free electrons' plasma energy is 3.50 eV (3.6 across c and 3.3 along c). The plasmon is given for light polarised across c, where the crystal conducts best. That polarisation's ε₁ first rises through zero at 0.72 eV, but with an ε₂ of 28 that is too damped to count as a plasmon. The lowest zero that is sharp, or has little loss, is the plasmon at 18.79 eV.", "Up to 8 eV, the mean ε₂ of the transitions between bands has a local peak of 7.1 at 7.0 eV. For light polarised across c, the ε₂ of the transitions between bands is already over 1 at 0.3 eV, the lowest energy that is looked at, so no onset is given. A clear window, in which it stays under 1 just above the plasmon, is looked for only where the plasmon lies under 5 eV.", "At 633 nm, by axis, ε is −0.95 + 18i across c and 6.7 + 23i along c.", "Between 0.5 and 5 eV, a small sphere of it in water absorbs with its most prominent peak at 4.32 eV, where its cross-section for each volume is 60 μm² per μm³ and ε is −0.37 + 4.9i. The sphere's plasmon needs ε₁ near −3.5 and a small ε₂.", "From 3.01 eV to 3.85 eV, ε₁ is negative for one polarisation and positive for another, and that is the widest of several such stretches. But to count as hyperbolic it has to be larger in size than ε₂ in both, and no such range is 0.05 eV wide. Within that stretch it comes nearest at 3.48 eV, where ε is 1.3 + 9.8i across c and −3.5 + 9.0i along c."]}, "run_times": {"this_property": ["r²SCAN single point with independent-particle optics (13 atoms, 7×7×7 k-mesh, 98 empty bands): 58 min on 4 vCPUs (AMD EPYC)."]}}